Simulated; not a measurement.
{"formula": "Co3Fe(PO4)4", "space_group": "Pm", "property": "dielectric response", "method": {"name": "r²SCAN+U (U = 2.3 eV on Co and 2.5 eV on Fe) finite displacements for the vibrations and the Born charges, by forces and Berry phases, and HSE06 perturbation theory for the electronic permittivity, at 0 K, in its magnetic order", "program": "dft", "known_error": "In our tests of this method on magnetic insulators in which HSE06 gave a value, most of them with a U, the electronic permittivity was typically 5% from the measured one (12 crystals, whose mean errors reached 10%), and the static one typically 7% (15, many measured at room temperature, whose mean errors reached 21%)."}, "notes": ["Perturbation theory here doesn't take r²SCAN with spin, so the electronic permittivity is HSE06's, on the same structure.", "The indices and the reflectance, at normal incidence, hold well below the gap and above the vibrations, and the polarisability is by Clausius and Mossotti's relation. A single permittivity is a mean over directions, and the single index and the reflectance follow from the mean electronic permittivity. The principal indices are listed lowest first, and the birefringence is their spread.", "Tensors have x along a and y in the plane of a and b, and a Born tensor is that of the atom at its site's listed position, with a row for each direction of the field. An element's sites are numbered in the structure's order.", "The listed frequencies are harmonic, at Γ and transverse, with each degenerate set given once. Stability away from Γ wasn't calculated.", "The static permittivity is for a cell that keeps its shape, so it leaves out any part from a piezoelectric strain.", "The remaining notes are on the crystal's structure and ground state.", "In our tests on oxides, the gap in r²SCAN with a U missed measured ones by 0.5 eV on average, and was about as often too wide as too narrow.", "r²SCAN+U can choose the wrong magnetic order, or give one to a crystal that really has none."], "caution": "The crystal's structure or ground state is in some doubt; see the notes after the results.", "values": {"static_permittivity": 12.6, "electronic_permittivity": 4.03, "ionic_permittivity": 8.61, "refractive_index": 2.01, "principal_refractive_indices": [1.86, 2.005, 2.147], "birefringence": 0.287, "reflectance_below_the_gap": 0.112, "electronic_polarisability_Å3_per_formula_unit": 32.4, "static_permittivity_tensor": [[11.0, 0, 0.2], [0, 13.0, 0], [0.2, 0, 14.0]], "electronic_permittivity_tensor": [[4.05, 0, 0.14], [0, 3.46, 0], [0.14, 0, 4.58]], "born_charges_e": [{"site": "Co1", "mean": 4.11, "tensor": [[4.04, 0, -0.25], [0, 3.54, 0], [-1.09, 0, 4.74]]}, {"site": "Co2", "mean": 4.05, "tensor": [[3.81, 0, 0.22], [0, 3.49, 0], [0.96, 0, 4.86]]}, {"site": "Co3", "mean": 3.79, "tensor": [[3.96, 0, 0.51], [0, 3.46, 0], [0.88, 0, 3.95]]}, {"site": "Fe", "mean": 3.91, "tensor": [[3.6, 0, -0.1], [0, 3.82, 0], [-0.57, 0, 4.3]]}, {"site": "P1", "mean": 4.61, "tensor": [[4.81, 0, 0.85], [0, 3.11, 0], [-1.6, 0, 5.89]]}, {"site": "P2", "mean": 4.92, "tensor": [[4.68, 0, -0.69], [0, 3.4, 0], [1.72, 0, 6.68]]}, {"site": "P3", "mean": 4.49, "tensor": [[4.94, 0, -0.34], [0, 3.25, 0], [1.27, 0, 5.29]]}, {"site": "P4", "mean": 4.27, "tensor": [[3.84, 0, 0.83], [0, 3.27, 0], [-0.69, 0, 5.69]]}, {"site": "O1", "mean": -2.28, "tensor": [[-3.15, 0, -1.18], [0, -1.02, 0], [-2.15, 0, -2.65]]}, {"site": "O2", "mean": -2.17, "tensor": [[-3.27, 0, 1.17], [0, -0.99, 0], [1.85, 0, -2.25]]}, {"site": "O3", "mean": -2.34, "tensor": [[-1.28, 0, -0.48], [0, -1.04, 0], [-0.44, 0, -4.7]]}, {"site": "O4", "mean": -2.54, "tensor": [[-1.33, 0, 0.47], [0, -1.09, 0], [0.51, 0, -5.18]]}, {"site": "O5", "mean": -2.27, "tensor": [[-1.36, 0, 0.12], [0, -1.12, 0], [0.3, 0, -4.34]]}, {"site": "O6", "mean": -2.19, "tensor": [[-1.25, 0, -0.65], [0, -1.08, 0], [-0.52, 0, -4.25]]}, {"site": "O7", "mean": -1.95, "tensor": [[-2.8, 0, 0.93], [0, -1.07, 0], [1.34, 0, -1.99]]}, {"site": "O8", "mean": -2.16, "tensor": [[-3.39, 0, -1.3], [0, -1.01, 0], [-1.6, 0, -2.06]]}, {"site": "O9", "mean": -2.01, "tensor": [[-2.05, -0.09, 0.57], [-0.24, -2.38, -0.45], [0.28, -0.24, -1.6]]}, {"site": "O10", "mean": -1.94, "tensor": [[-1.75, 0.05, -0.58], [0.21, -2.37, -0.46], [-0.44, -0.38, -1.7]]}, {"site": "O11", "mean": -2.02, "tensor": [[-2.1, 0.06, -0.7], [0.28, -2.23, -0.4], [-0.25, -0.29, -1.73]]}, {"site": "O12", "mean": -2.16, "tensor": [[-2.03, -0.08, 0.66], [-0.3, -2.49, -0.48], [0.31, -0.37, -1.95]]}], "infrared_active_frequencies_cm-1": [74, 99, 150, 155, 158, 162, 166, 171, 175, 185, 186, 196, 197, 215, 229, 231, 234, 242, 243, 249, 263, 297, 298, 303, 305, 311, 315, 316, 318, 339, 347, 371, 376, 385, 390, 394, 416, 458, 471, 494, 496, 503, 505, 547, 554, 562, 574, 586, 592, 619, 632, 650, 663, 929, 941, 944, 948, 956, 959, 967, 968, 976, 1000, 1025, 1035, 1063, 1067, 1101, 1185], "permittivity_that_each_adds": [0.0, 0.0, 0.08, 0.05, 0.04, 0.36, 0.14, 0.46, 1.29, 0.38, 0.21, 0.04, 0.18, 0.0, 0.22, 0.0, 0.07, 0.03, 0.45, 0.03, 0.0, 0.01, 0.13, 0.02, 0.38, 0.07, 0.01, 0.06, 0.37, 0.62, 0.45, 0.0, 0.03, 0.39, 0.0, 0.04, 0.0, 0.02, 0.0, 0.01, 0.15, 0.2, 0.14, 0.0, 0.0, 0.02, 0.0, 0.0, 0.01, 0.13, 0.01, 0.07, 0.01, 0.18, 0.01, 0.02, 0.1, 0.03, 0.0, 0.07, 0.02, 0.19, 0.25, 0.12, 0.03, 0.05, 0.09, 0.02, 0.01], "other_optical_frequencies_cm-1": [], "highest_polar_longitudinal_frequency_cm-1": 1233}, "structure": {"cell": {"a": 4.801, "b": 5.819, "c": 9.661, "beta": 90.58}, "sites": [["Co", "1a", 0, 0, 0], ["Co", "1a", 0.403, 0, 0.503], ["Co", "1b", 0.4965, 0.5, 0.9616], ["Fe", "1b", 0.8954, 0.5, 0.4597], ["P", "1a", 0.5581, 0, 0.8251], ["P", "1a", 0.8469, 0, 0.3236], ["P", "1b", 0.0639, 0.5, 0.1368], ["P", "1b", 0.3376, 0.5, 0.6406], ["O", "1a", 0.1598, 0, 0.353], ["O", "1a", 0.2457, 0, 0.8523], ["O", "1a", 0.5996, 0, 0.668], ["O", "1a", 0.8007, 0, 0.1673], ["O", "1b", 0.1105, 0.5, 0.2921], ["O", "1b", 0.2898, 0.5, 0.7969], ["O", "1b", 0.6467, 0.5, 0.6132], ["O", "1b", 0.7503, 0.5, 0.1073], ["O", "2c", 0.2129, 0.2933, 0.0666], ["O", "2c", 0.1849, 0.2945, 0.5693], ["O", "2c", 0.7108, 0.2063, 0.8935], ["O", "2c", 0.6979, 0.2059, 0.3947]], "relaxed_in": "r²SCAN+U (U = 2.3 eV on Co and 2.5 eV on Fe)", "starting_structure": "a calculated one from the Materials Project"}, "ground_state": {"method": "r²SCAN+U", "program": "dft", "energy_above_hull_meV_per_atom": 44, "magnetic_order": "ferrimagnetic", "kind_of_order_is_decided_in_this_method": false}, "notes_on_the_results": {"notes": ["Of the 8.61 that the ions add to the mean permittivity, 1.29 comes from the vibration at 175 cm⁻¹ (kinetic energy 55% O and 36% Co). The lowest vibration that adds 0.1 or more is at 162 cm⁻¹ (80% O), and adds 0.36. The polar vibrations' mean frequency, weighted by what each adds and taken over inverse squares, is 243 cm⁻¹.", "The lowest optical vibration's kinetic energy is 42% O, 30% Co and 19% P, and the highest one's 61% O and 39% P.", "For comparison, the crystal was relaxed again and calculated wholly in PBEsol, with a U of 3.32 eV on Co and 3.5 eV on Fe. Its volume there is 1.0% larger. Its gap on the k-mesh is then 1.14 eV. That gives a mean electronic permittivity of 5.77 and a static one of 15.3, with the lowest vibration at 70 cm⁻¹. That relaxation, and any run in PBEsol with phonons or Berry phases, count in this record's times, but not in its values.", "The remaining notes are on the crystal's structure and ground state.", "The magnetic order is undecided, since the lowest states are too close to rank with confidence."]}, "run_times": {"this_property": ["r²SCAN+U finite-difference Γ-point phonons with their ground state (24 atoms, 60 k-points, spin-polarised): 16 min on 16 vCPUs (AMD EPYC).", "r²SCAN+U single point with Berry-phase polarisation, 89 runs (24 atoms, 90 k-points, spin-polarised): 13 to 82 s each on 16 vCPUs, summing to 41 min.", "HSE06 single point (24 atoms, 18 k-points, spin-polarised): 4.2 min on 16 vCPUs (AMD EPYC).", "HSE06 DFPT permittivity and Born charges with their ground state (24 atoms, 18 k-points, further k-points of its own for the field's response, spin-polarised): 3.1 min on 32 vCPUs (AMD EPYC).", "PBEsol+U single point, 4 runs (24 atoms, spin-polarised): from 12 s (24 k-points, light settings) to 18 s (36 k-points) on 4 vCPUs (AMD EPYC), summing to 59 s.", "PBEsol+U single point (24 atoms, 144 k-points, spin-polarised): 15 s on 16 vCPUs (AMD EPYC).", "PBEsol+U search for the lowest filling of the orbitals, 2 runs (24 atoms, 12 k-points, spin-polarised, light settings): 19 to 33 s each on 4 vCPUs (AMD EPYC).", "PBEsol+U relaxation (24 atoms, 36 k-points, spin-polarised, 7 steps): 21 s on 16 vCPUs (Intel Xeon).", "PBEsol+U single point with band energies, 2 runs (24 atoms, 144 k-points, spin-polarised): 83 s (bands at 40 k-points) and 89 s (bands at 95 k-points) on 16 vCPUs (Intel Xeon).", "PBEsol+U DFPT Γ-point phonons, permittivity and Born charges with their ground state (24 atoms, 80 k-points, further k-points of its own for the field's response, spin-polarised): 6.7 min on 16 vCPUs (Intel Xeon).", "Together these used 21 vCPU-hours."]}}